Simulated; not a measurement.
{"formula": "Cu13Ge3WS16", "space_group": "P-43n", "property": "lattice thermal conductivity", "of": {"temperature_K": 600}, "method": {"name": "the phonons' Boltzmann equation with three-phonon, four-phonon and isotope scattering but none by electrons, and wave-like tunnelling between branches, on forces from r²SCAN", "program": "The DFT code, phono3py 4.13 and FourPhonon 1.3, with our own scripts for the force constants", "known_error": "In our tests near 300 K, some in PBEsol, crystals that were too anharmonic for this method or had imaginary modes came out at 0.3 to 4 times the measured value."}, "notes": ["In r²SCAN the crystal has no gap, or one of under 0.1 eV. Heat that electrons carry, which is most of a good metal's, is left out, and so is their scattering of phonons. In our test, InAs, InSb and black phosphorus, whose calculated gaps are under 0.1 eV, came within 13% of their measured conductivities. Cu, TiC and θ-TaN came within 15% of the lattice's part in published calculations that have that scattering, but W was 4 times as high. Al was about 2 to 3.5 times as high as published even without it. TiN, HfN, TaC and NbC, which were checked for their high values, were 4 to 9 times as high as published lattice parts.", "An element's sites are numbered in the order in which the structure lists them.", "The supercells' electrons are smeared by 0.2 eV, which weakens any anomaly that comes from the Fermi surface.", "Wavevectors q are in the reciprocal axes of the conventional cell.", "The values leave out spin–orbit coupling."], "caution": "Some of these results are doubtful; see the notes after them.", "values": {"conductivity_W_per_m_K": null}, "structure": {"cell": {"a": 10.561}, "sites": [["Cu", "6c", 0.25, 0.5, 0], ["Cu", "8e", 0.2451, 0.2451, 0.2451], ["Cu", "12f", 0.2589, 0, 0], ["Ge", "6d", 0.25, 0, 0.5], ["W", "2a", 0, 0, 0], ["S", "8e", 0.3762, 0.3762, 0.3762], ["S", "24i", 0.1213, 0.3737, 0.6286]], "relaxed_in": "r²SCAN", "starting_structure": "a measured one from the Crystallography Open Database"}, "ground_state": {"method": "r²SCAN", "program": "dft", "energy_above_hull_meV_per_atom": 3, "magnetic_order": "none"}, "notes_on_the_results": {"notes": ["The conductivity isn't settled, since at 600 K the calculated widths of its phonons are on average 12.5% of their frequencies, and we trust this perturbation theory only up to 8%. Without four-phonon scattering, whose calculated rates are unsure once they are so high, the mean width would be 5.4%. The fitted force constants give no imaginary phonon.", "The solution itself came to 1.75 W/(m K), as a mean over directions. That and the figures below may be far off, and count as no values. In our tests, crystals that were too anharmonic mostly came out at 0.4 to 0.9 times their measured conductivities, but CuI at 4 times. The force constants were fitted to the forces in 22 randomly displaced supercells, without the long-range forces of Born charges, which need a gap.", "The heat capacity is 2.26 MJ/(m³ K). In displacements as large as classical thermal motion's, the cubic forces are 30% of the harmonic ones. The strongest bonds set that figure, which says little of a loosely held atom. Over all the modes, most of which carry little heat, the phonons' widths are on average 12.5% of their frequencies, and would be 5.4% without four-phonon scattering. Four-phonon collisions make 22% of the scattering of those that carry the heat.", "Half of the heat is carried by phonons below 33 cm⁻¹, and nine tenths below 52, in a spectrum that reaches 434 and whose widest gap runs from 373 to 424. Half is carried by free paths of over 46 nm, in modes that hold 0.34% of the heat capacity. Half is carried by phonons that are faster than 2.4 km/s, and half by those that live longer than 17 ps. These medians follow whichever modes still carry the heat, so more scattering can raise them.", "By frequency, 26% of the heat is carried below 20 cm⁻¹, and from there, in steps of 10 cm⁻¹, the shares are 19, 22, 19 and 10%, with 5% above 60. By branch, counted from the lowest at each wavevector, the first 6 carry 38, 32, 18, 5, 2 and 1%, and the other 192 together 4%.", "These are the 8 modes with the largest shares of the heat on this mesh of 125 wavevectors, each with its number of equivalent wavevectors, its frequency, speed and lifetime, and their joint share: branch 1 at q = (1/5, 1/5, 0), ×12, 19 cm⁻¹, 2.1 km/s, 57 ps, 9.1%; branch 2 at q = (1/5, 0, 0), ×6, 19 cm⁻¹, 3.0 km/s, 45 ps, 8.5%; branch 1 at q = (1/5, 0, 0), ×6, 19 cm⁻¹, 3.0 km/s, 45 ps, 8.5%; branch 2 at q = (1/5, 1/5, 0), ×12, 27 cm⁻¹, 2.9 km/s, 26 ps, 8.2%; branch 2 at q = (2/5, 1/5, 0), ×24, 41 cm⁻¹, 2.6 km/s, 17 ps, 6.9%; branch 1 at q = (2/5, 1/5, 0), ×24, 34 cm⁻¹, 2.6 km/s, 18 ps, 6.8%; branch 1 at q = (2/5, 1/5, 1/5), ×24, 36 cm⁻¹, 2.2 km/s, 19 ps, 5.3%; branch 3 at q = (1/5, 0, 0), ×6, 30 cm⁻¹, 4.5 km/s, 11 ps, 4.7%. The modes nearest Γ also stand for the longer waves that the mesh misses, so their shares, and those of the lowest frequencies, depend on the mesh. The four-phonon rates are sampled at random, so the lifetime and share of a mode that is scattered mostly that way can be far off.", "It would be 34% higher without four-phonon scattering, the same with one isotope of each element, and 1% higher by relaxation times. Tunnelling between modes gives 17% of it, or 0.29 W/(m K), which is left out of the shares of the heat above. Our own correction for the longest sound waves, which phono3py's mesh samples poorly, gives 16% of the conductivity. In grains of 100 nm, whose walls scatter every phonon, it is 1.19 W/(m K), or 68% as much. That includes 0.29 W/(m K) of tunnelling, which was calculated again with the walls' scattering added to the modes' widths. Of the heat in those grains, tunnelling aside, half is carried below 39 cm⁻¹ and nine tenths below 55, and the lowest three branches carry 83%. Tunnelling isn't calculated again for the mean values without four-phonon scattering and with one isotope of each element, but is held at 0.29 W/(m K).", "By the fitted force constants, the lowest optical mode at Γ is 64 cm⁻¹, with 69% of its kinetic energy on Cu (42% on Cu2 and 26% on Cu3), 16% on W and 13% on S; and the lowest mode of the waves that double the cell, at M, is 41 cm⁻¹, with 53% of its kinetic energy on Cu (32% on Cu3 and 15% on Cu2), 24% on S (14% on S2) and 16% on W. A mode can be low because its atoms are heavy, so these shares needn't show which atom is held most loosely.", "At 600 K its phonons are strongly damped. Heat then also shifts their frequencies, which is left out, and can change the value by a third or more.", "A separate calculation of its harmonic spectrum, by frozen waves, found no imaginary mode at its own wavevectors.", "The remaining notes are on the crystal's structure and ground state.", "The ground state's Fermi level lies less than 0.1 eV below a gap of about 1.0 eV, with 2 holes between them for every 66 atoms."]}, "run_times": {"this_property": ["Drawing of randomly displaced supercells: 3 s on 4 vCPUs (AMD EPYC).", "r²SCAN single point, 24 runs: from 1.8 min (198 atoms, 6 k-points) to 6.6 min (264 atoms, 2×2×2 k-mesh) on 16 vCPUs, summing to 80 min.", "r²SCAN single point, 2 runs (330 atoms, 12 k-points): 8.8 to 11 min each on 32 vCPUs (Intel Xeon).", "phono3py and FourPhonon, phonon Boltzmann transport with three-phonon scattering and randomly sampled four-phonon processes, after a fit of force constants to given forces (66 atoms, 125 three-phonon q-points): 8.4 min on 16 vCPUs (AMD EPYC).", "Together these used 34 vCPU-hours."]}}